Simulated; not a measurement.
{"formula": "K2TlInBr6", "space_group": "R3", "property": "spin–orbit splittings at the band edges", "method": {"name": "r²SCAN with spin–orbit coupling", "program": "dft", "known_error": "In our tests on 11 semiconductors with no atom heavier than tellurium, r²SCAN's split-off energies were typically 5% under the measured ones (in Carrier and Wei, arXiv:cond-mat/0403409), while its gaps are usually too narrow, and its spin splittings have had only one test against measurement (Sakano et al., arXiv:1205.3005)."}, "notes": ["The bands, and so the gap, were made self-consistent with spin–orbit coupling, with no atom moved.", "Coordinates of k are in the reciprocal axes of the conventional cell.", "The remaining notes are on the crystal's structure and ground state.", "Without spin–orbit coupling, the gap in r²SCAN+rVV10 of a halide of Tl or Pb is typically about 10% too narrow."], "values": {"r²SCAN_gap_without_the_coupling_eV": 2.55, "r²SCAN_gap_with_the_coupling_eV": 2.47, "valence_top_at": "zone-boundary point k = (0, 0.5, 1)", "conduction_bottom_at": "zone-boundary point k = (0.5, 0, 0.5)", "valence_spin_splitting_meV": 0, "valence_spin_splitting_coefficient_α_eV_Å": 0.09, "conduction_spin_splitting_meV": 0, "conduction_spin_splitting_coefficient_α_eV_Å": 0.09}, "structure": {"cell": {"a": 7.972, "c": 19.447}, "sites": [["K", "3a", 0, 0, 0], ["K", "3a", 0, 0, 0.486], ["Tl", "3a", 0, 0, 0.2109], ["In", "3a", 0, 0, 0.703], ["Br", "9b", 0.032, 0.4133, 0.4458], ["Br", "9b", 0.0778, 0.6968, 0.2863]], "relaxed_in": "r²SCAN+rVV10", "starting_structure": "a calculated one from the Alexandria database"}, "ground_state": {"method": "r²SCAN+rVV10", "program": "dft", "energy_above_hull_meV_per_atom": 33, "magnetic_order": "none"}, "notes_on_the_results": {"notes": ["Without the coupling, neither edge is a threefold level that lies clear of the other bands, so no split-off energy is given.", "Spins at the valence edge: the band's two branches lie within 1 meV of each other. Near the zone-boundary point k = (0, 0.5, 1) they part by 2αk, with a linear coefficient α of 0.09 eV Å roughly along [3 1 1] and 0.05 across it. The spins mix Rashba's pattern with a radial one. Their component along any one axis makes up at most 66% of their squared length, with each direction of k weighted by its splitting squared. The points that are equivalent to it, or nearly, have other axes, and over them all the share is 55%. Rashba's pattern makes up 71% of the spins' squared length, with the same weights.", "Spins at the conduction edge: the band's two branches lie within 1 meV of each other. Near the zone-boundary point k = (0.5, 0, 0.5) they part by 2αk, with a linear coefficient α of 0.09 eV Å roughly along [3 2 1], 0.05 roughly along [1 3 −1], and next to nothing at right angles to both. The spins mix Rashba's pattern with Dresselhaus's. Their component along any one axis makes up at most 75% of their squared length, with each direction of k weighted by its splitting squared. The points that are equivalent to it, or nearly, have other axes, and over them all the share is 40%. Rashba's pattern makes up 36% of the spins' squared length, with the same weights."]}, "run_times": {"this_property": ["r²SCAN single point, 2 runs (10 atoms): 10 s (3×3×3 k-mesh) and 16 s (5×5×5 k-mesh) on 4 vCPUs (Intel Xeon).", "r²SCAN single point with band energies, 2 runs (10 atoms, 3×3×3 k-mesh): 26 s (bands at 45 k-points) and 39 s (bands at 48 k-points) on 4 vCPUs (Intel Xeon).", "r²SCAN+SOC single point with band energies (10 atoms, 3×3×3 k-mesh, with a search for the band edges over many further k-points): 21 s on 16 vCPUs (Intel Xeon).", "Together these used 12 vCPU-minutes."]}}